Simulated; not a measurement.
{"formula": "Mg3(PO4)2·8H2O", "space_group": "C2/m", "property": "refractive index and optical absorption", "method": {"name": "r²SCAN+rVV10 by independent particles, moved to HSE06's gap, without excitons, local fields, phonons or spin–orbit coupling", "program": "dft", "known_error": "In our tests on 54 crystals with direct gaps over 1.2 eV, it missed the refractive index measured below the gap by 3% on average, while Abbe numbers were about a quarter too high, and absorption near the edge was often only half the measured."}, "notes": ["Local fields would lower the index and the absorption most for light polarised perpendicular to its layers. In our tests on four layered semiconductors, that index less the one within the layers was 0.2 to 0.6 too high, so a large birefringence may be half the real one, and a small one many times too small or of the wrong sign.", "The onsets share the error of HSE06's gap. In our tests on 19 crystals other than halides to which it gave over 6 eV, HSE06 missed the measured gap, mostly an edge of absorption, by 0.65 eV on average, and was usually too narrow.", "The remaining notes are on the crystal's structure and ground state.", "The gap in r²SCAN+rVV10 is typically 20 to 30% too narrow, by our tests."], "structure": {"cell": {"a": 9.964, "b": 13.008, "c": 4.628, "beta": 104.97}, "sites": [["Mg", "2a", 0, 0, 0], ["Mg", "4g", 0, 0.3874, 0], ["H", "8j", 0.0381, 0.2152, 0.2825], ["H", "8j", 0.1261, 0.0824, 0.6376], ["H", "8j", 0.1289, 0.3009, 0.4863], ["H", "8j", 0.1895, 0.1285, 0.9572], ["P", "4i", 0.3143, 0, 0.3849], ["O", "4i", 0.1566, 0, 0.3759], ["O", "4i", 0.3961, 0, 0.7155], ["O", "8j", 0.1005, 0.273, 0.2821], ["O", "8j", 0.0998, 0.115, 0.8089], ["O", "8j", 0.1557, 0.4012, 0.7716]], "relaxed_in": "r²SCAN+rVV10", "starting_structure": "a calculated one from the Materials Project"}, "values": {"refractive_index_at_long_wavelengths": 1.55, "electronic_permittivity": 2.4, "refractive_index_at_589_nm": 1.56, "refractive_index_at_589_nm_by_polarisation": {"at 15° from a": 1.54, "along b": 1.56, "at 30° from c": 1.57}, "birefringence_at_long_wavelengths": 0.028, "birefringence_at_589_nm": 0.028, "abbe_number": 90, "onset_of_direct_absorption_at_1_per_μm_eV": 7.81, "onset_above_band_gap_eV": 0.73, "onset_of_direct_absorption_at_10_per_μm_eV": 8.74, "direct_absorption_at_589_nm_per_μm": 0, "efficiency_of_an_ideal_solar_cell_0.5_μm_thick_by_direct_absorption_percent": 0.0}, "measured": ["Measured: refractive index 1.52 (bobierrite, at 589 nm, middle principal value).", "Measured: refractive index 1.543 (bobierrite, at 589 nm, greatest principal value)."], "ground_state": {"method": "r²SCAN+rVV10", "program": "dft", "energy_above_hull_meV_per_atom": 0, "magnetic_order": "none"}, "notes_on_the_results": {"notes": ["Every transition is moved up by 1.25 eV, which makes the least direct gap 7.08 eV, as in HSE06. That is also its band gap.", "The transition across r²SCAN+rVV10's least direct gap, at Γ, is forbidden or nearly so: its Kane energy 2|p|²/m is under 0.01 eV. The first transition at that point whose mean Kane energy is 1 eV or more lies 0.88 eV higher.", "Direct absorption that is under 1 per μm, but can still matter in a thick piece, begins at the least direct gap of 7.08 eV.", "Some polarisation reaches 1 per μm at 7.66 eV, and at 7.92 eV all of them do, a spread of 0.26 eV. The first polarisation lies along c and the last perpendicular to the bc plane, 89° apart.", "Up to 14 eV, the mean ε₂, smoothed by 0.1 eV, has a peak of 2.7 at 11.7 eV."]}, "run_times": {"this_property": ["HSE06 single point with band energies (37 atoms, 24 k-points, bands at 4 k-points): 30 s on 16 vCPUs (AMD EPYC).", "r²SCAN+rVV10 single point with independent-particle optics, 2 runs (37 atoms, 72 k-points): 16 s (1 k-point for the optics, 60 empty bands) and 2.7 min (83 empty bands, k·p interpolation between the k-points) on 16 vCPUs (AMD EPYC).", "Together these used 55 vCPU-minutes."]}}